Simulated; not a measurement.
{"formula": "MgTe2", "space_group": "Pa-3", "property": "point defect", "of": {"defect": "I on Te's site"}, "method": {"name": "r²SCAN+rVV10 supercell at one k-point, searched from several starting structures in PBEsol, corrected for its size, and set against HSE06's band edges", "program": "VASP 6.6.1, with our DFT code for the band edges and the permittivity, and pydefect 0.10.1 for the correction", "known_error": "Twenty donors' levels were 0.15 eV from measured ones on average, but the seven deeper than 0.1 eV were 0.4 off and the worst 1.4; formation energies were 0.5 eV off for Schottky and Frenkel pairs, nearly all in halides, and a like calculation of neutral oxygen vacancies was 0.8 eV off."}, "notes": ["Charges from +1 to −1 were calculated, in a supercell of 48 atoms whose images lie 12.2 Å apart. There, at one mean-value k-point, away from Γ, VASP relaxed nine defect structures with PBEsol, and then, with r²SCAN+rVV10, the best at each charge that the defect held. A relaxation stops, often at its first step in the second functional, once it is predicted to gain under 4 meV more in the first or 8 meV in the second, and that gain is counted. One that runs out of steps may have up to 50 meV left. The size correction (after Kumagai and Oba) uses a static permittivity of 12.5.", "I₂ is taken as no richer than at 1000 K and 1 bar, and all else is at 0 K.", "Only the nearest neighbours are listed, so longer bonds may be left out.", "The remaining notes are on the crystal's structure and ground state.", "The gap in r²SCAN+rVV10 is typically 20 to 30% too narrow, by our tests."], "structure": {"cell": {"a": 7.044}, "sites": [["Mg", "4a", 0, 0, 0], ["Te", "8c", 0.3868, 0.3868, 0.3868]], "relaxed_in": "r²SCAN+rVV10", "starting_structure": "a measured one from the Crystallography Open Database"}, "values": {"host_band_gap_eV": 1.82, "stable_charges": [1, 0, -1], "transition_levels": [{"charges": "+1/0", "above_valence_band_eV": 0.48, "below_conduction_band_eV": 1.34}, {"charges": "0/-1", "above_valence_band_eV": 1.16, "below_conduction_band_eV": 0.66}], "formation_energy_with_fermi_level_at_valence_band_top_eV": {"+1": 0.77, "0": 1.25, "-1": 2.41}, "formation_energy_with_fermi_level_in_mid_gap_eV": 1.25, "growth_for_these_energies": {"favours_the_defect": "most", "chemical_potentials_from_elements_at_0_K_eV": {"I": -1.06, "Te": -0.09}, "in_equilibrium_with": ["I₂ gas at 1000 K and 1 bar", "solid MgTe from the Materials Project"]}, "unpaired_electrons": {"+1": 0, "0": 1, "-1": 0}, "capture_of_a_carrier": {"charge_before": -1, "captures": "hole", "zero_phonon_line_eV": 1.16, "relaxation_energy_eV": 0.27, "mean_phonon_energy_meV": 19, "huang_rhys_factor": 14.8, "classical_barrier_to_nonradiative_capture_eV": 0.71, "emission_peak_if_radiative_eV": 0.88, "emission_width_at_300_K_eV": 0.29}}, "ground_state": {"method": "r²SCAN+rVV10", "program": "our DFT code", "energy_above_hull_meV_per_atom": 0, "magnetic_order": "none"}, "notes_on_the_results": {"notes": ["Aligned by the mean electrostatic potential, HSE06's valence-band top lies 0.27 eV below r²SCAN+rVV10's, and its conduction-band bottom 0.22 eV above r²SCAN+rVV10's, whose gap is 1.34 eV with the supercell's settings. These values leave out spin–orbit coupling, which narrows the ground state's gap by 0.07 eV. Unless it is said below, a deep level stays put while those edges move, so its depth changes by that edge's shift.", "At a charge of +1, it has 1 Te at 2.85 Å and 3 Mg at 3.11 to 3.14 Å, where Te had 1 Te at 2.76 Å and 3 Mg at 2.95 Å. At a charge of 0, with one unpaired electron and 61% of the atoms' spin on one Te, it has 3 Mg at 2.99 Å and 1 Te at 3.26 Å, where Te had 1 Te at 2.76 Å and 3 Mg at 2.95 Å. At a charge of −1, it has 3 Mg at 2.91 Å and 1 Te at 3.55 Å, where Te had 1 Te at 2.76 Å and 3 Mg at 2.95 Å, and lies 0.4 Å off the site.", "At a charge of −1 the defect can capture a hole from the valence-band top, which frees 1.16 eV. The atoms then move, by 3.9 amu^½ Å in mass-weighted distance, and give 0.27 eV to phonons, so the emission peaks at 0.88 eV. Of that relaxation, 0.05 eV is the correction for the cell's size, mostly for the ions' polarisation beyond it. The motion and its forces are only those within the cell. By the forces that set off that motion, the phonons' mean energy is 19 meV, and so the Huang–Rhys factor is 15. That makes the band 0.17 eV wide at half its height in the cold, and 0.29 eV at 300 K. The two states' parabolas cross 0.71 eV up, which is the classical barrier to capture without light. Any error in HSE06's gap passes into these energies. Stiff modes rule the phonons' mean energy, so the Huang–Rhys factor is a lower bound. In our tests in GaN, this method's emission peaks were 0.15 to 0.9 eV too low."]}, "run_times": {"this_property": ["Our DFT code, r²SCAN single point, 2 runs (12 atoms): 5 s (32 k-points) and 13 s (108 k-points) on 4 vCPUs.", "Our DFT code, r²SCAN single point with band energies, 3 runs (12 atoms): from 7 s (32 k-points, bands at 9 k-points) to 11 s (32 k-points, bands at 33 k-points) on 4 vCPUs, summing to 26 s.", "Our DFT code, HSE06 single point with band energies (12 atoms, 54 k-points, bands at 1 k-point): 61 s on 16 vCPUs (AMD EPYC).", "Our DFT code, r²SCAN DFPT Γ-point phonons, permittivity and Born charges with their ground state (12 atoms, 5×5×5 k-mesh, further k-points of its own for the field's response): 54 s on 16 vCPUs (AMD EPYC).", "pydefect, finite-size charge corrections, 9 runs: 2 to 3 s each on 4 vCPUs (AMD EPYC), summing to 24 s.", "Its runs, timed or not, include those on the perfect crystal, and any on an element, but not those behind its hull of competing phases."]}}